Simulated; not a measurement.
{"formula": "MnRhCuZn", "space_group": "I-4m2", "property": "orbital make-up of the electronic states", "method": {"name": "r²SCAN, with Löwdin's projections of the states", "program": "our DFT code", "known_error": "In our tests on 61 crystals, our DFT code and VASP agreed within 0.05 eV on a centre and 1 point on a share nine times in ten, but another choice of orbitals often changes a share by 10 to 60% of itself, and typically moves a centre by 0.1 eV, or by 0.3 for an early metal's d and 0.7 for a metal's p."}, "notes": ["Our DFT code projects the states on free atoms' orbitals, made orthogonal by Löwdin's method, and our own script averages over energy, so counts and shares are approximate.", "A shell's centre is the mean energy of the middle 80% of its filled states, over all its element's atoms, and its marks are the means around their 10% and 90% points. Its count includes its share of the bonds, so a formally empty shell has one too.", "In our tests against measurement (in arXiv:1505.05245 and arXiv:2007.11150), r²SCAN put the d states of Zn and Cd 1.6 to 3.2 eV too high.", "Energies are from the Fermi level, and states are counted down to −12 eV, or −17 for Zn 3d. A shell may have gaps between its marks, so its centre is a mean and needn't be a level. Weight in a distant band can pull a mark far out, and the centre too.", "Densities of states are of both spins, and are converged to about 5%, except beside narrow peaks and in dips. Those at the Fermi level are averaged over about 0.1 eV, so beside a steep edge they take in its tail.", "The remaining notes are on the crystal's structure and ground state.", "r²SCAN can give a metal moments that are too large, or that the real one lacks, and can choose the wrong order."], "caution": "Some of these results are doubtful; see the notes after them.", "values": {"filled_shells": {"Mn 3d": {"electrons_per_atom": 5.6, "centre_eV": -3.28, "lower_mark_eV": -4.9, "upper_mark_eV": -1.4}, "Rh 4d": {"electrons_per_atom": 8.7, "centre_eV": -2.76, "lower_mark_eV": -5.1, "upper_mark_eV": -1.2}, "Cu 3d": {"electrons_per_atom": 9.8, "centre_eV": -3.44, "lower_mark_eV": -4.5, "upper_mark_eV": -2.2}, "Zn 3d": {"electrons_per_atom": 10.0, "centre_eV": -7.59, "lower_mark_eV": -7.8, "upper_mark_eV": -7.0}}, "states_at_the_fermi_level_per_eV_per_atom": 0.18, "mean_states_per_eV_per_atom_in_ranges_from_the_fermi_level": {"−1.5 to 0 eV": 0.49, "−0.3 to 0 eV": 0.16, "0 to 0.3 eV": 0.26, "0 to 1.5 eV": 0.57}, "shares_at_the_fermi_level_percent": {"Rh 4d": 23, "Mn 3d": 17, "Cu 3d": 5, "Zn 3d": 1, "the rest": 55}, "states_at_the_fermi_level_per_eV_per_atom_of_its_element": {"Mn 3d": 0.12, "Rh 4d": 0.16, "Cu 3d": 0.036, "Zn 3d": 0.004}}, "structure": {"cell": {"a": 3.873, "c": 7.012}, "sites": [["Mn", "2a", 0, 0, 0], ["Rh", "2c", 0, 0.5, 0.25], ["Cu", "2d", 0, 0.5, 0.75], ["Zn", "2b", 0, 0, 0.5]], "relaxed_in": "r²SCAN", "starting_structure": "a calculated one from the Open Quantum Materials Database"}, "ground_state": {"method": "r²SCAN", "program": "our DFT code", "energy_above_hull_meV_per_atom": 12, "magnetic_order": "antiferromagnetic"}, "notes_on_the_results": {"notes": ["Within 1.5 eV of the Fermi level the density of states, per eV and atom and averaged over about 0.1 eV, is highest (1.08) at the lower end of that range. Within 1.5 eV of the Fermi level it is lowest (0.15) at −0.25 eV.", "The rest of the states lies in shells that aren't named, such as most elements' outer s, or in no orbital, as between the atoms. At the Fermi level it is so large that the named shells are a poor description. Most metals' empty p shells aren't projected on, so their neighbours' counts and shares take in part of that weight.", "The remaining notes are on the crystal's structure and ground state.", "The crystal's relaxation began in space group F-43m with 4 atoms in the primitive cell, and didn't keep that symmetry.", "Against the structure on which the magnetic orders were first compared, the lowest one's relaxation strains the crystal by up to 16.1%."]}, "run_times": {"this_property": ["Our DFT code, r²SCAN single point with density of states (8 atoms, 405 k-points, 2,890-point k-mesh for the density of states, spin-polarised): 35 s on 16 vCPUs (AMD EPYC)."]}}